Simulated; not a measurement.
{"formula": "Tm2CuB4O10", "space_group": "P2_1/c", "property": "refractive index and optical absorption", "method": {"name": "r²SCAN by independent particles, moved to HSE06's gap, without excitons, local fields, phonons or spin–orbit coupling", "program": "our DFT code", "known_error": "We have no test on magnets or with 4f electrons held in the core, and in our tests on 54 other crystals with direct gaps over 1.2 eV, it missed the refractive index measured below the gap by 3% on average."}, "notes": ["The onsets share the error of HSE06's gap. In our tests on nine magnetic oxides of copper, HSE06's gap was always wider than the measured one, by 1.4 eV on average.", "Coordinates of k are in the reciprocal axes of the conventional cell.", "The remaining notes are on the crystal's structure and ground state.", "Tm is calculated as trivalent, with its 4f electrons held in the core, so their moment and levels are left out. Its PAW file is pslibrary's, regenerated with an added f projector that was set by agreement with VASP.", "Tm's empty 4f level may really lie below the conduction band, and narrow the gap.", "r²SCAN can choose the wrong magnetic order, or give one to a crystal that really has none."], "caution": "Some of these results are doubtful; see the notes after them.", "values": {"refractive_index_at_long_wavelengths": 1.79, "electronic_permittivity": 3.21, "refractive_index_at_589_nm": 1.81, "refractive_index_at_589_nm_by_polarisation": {"along b": 1.77, "at 14° from a": 1.82, "at 13° from c": 1.83}, "birefringence_at_long_wavelengths": 0.054, "birefringence_at_589_nm": 0.061, "abbe_number": 62, "onset_of_direct_absorption_at_1_per_μm_eV": 3.97, "onset_above_band_gap_eV": 0.11, "onset_of_direct_absorption_at_10_per_μm_eV": 5.04, "direct_absorption_at_589_nm_per_μm": 0, "efficiency_of_an_ideal_solar_cell_0.5_μm_thick_by_direct_absorption_percent": 0.0}, "structure": {"cell": {"a": 4.524, "b": 7.174, "c": 9.255, "beta": 90.26}, "sites": [["Tm", "4e", 0.0021, 0.1031, 0.6652], ["Cu", "2a", 0, 0, 0], ["B", "4e", 0.463, 0.7306, 0.0799], ["B", "4e", 0.4695, 0.0977, 0.163], ["O", "4e", 0.214, 0.5899, 0.3338], ["O", "4e", 0.2306, 0.6089, 0.0406], ["O", "4e", 0.3215, 0.5894, 0.6384], ["O", "4e", 0.3373, 0.1641, 0.3014], ["O", "4e", 0.3539, 0.222, 0.048]], "relaxed_in": "r²SCAN", "starting_structure": "a measured one from the Crystallography Open Database"}, "ground_state": {"method": "r²SCAN", "program": "our DFT code", "energy_above_hull_meV_per_atom": 1, "magnetic_order_without_4f_moments": "ferromagnetic", "kind_of_order_is_decided_in_this_method": false}, "notes_on_the_results": {"notes": ["Every transition is moved up by 2.53 eV, which makes the least direct gap 3.95 eV, as in HSE06. The band gap in HSE06 is 3.86 eV, and without phonons nothing is absorbed between the two.", "The transition across r²SCAN's least direct gap, at the zone-boundary point k = (0.5, 0, 0), is forbidden or nearly so: its Kane energy 2|p|²/m is under 0.01 eV. No transition at that point up to 3.0 eV higher has a mean Kane energy of 1 eV.", "The polarisations' onsets lie close together: their spread, from where one reaches 1 per μm to where all do, is 0.02 eV.", "Up to 11 eV, the mean ε₂, smoothed by 0.1 eV, has peaks of 0.60 at 5.1 eV and 1.0 at 6.3 eV.", "The shift exceeds the gap that it corrects, so the strength of the absorption near the edge is uncertain. Where that absorption is strong, the index is uncertain too, even at long wavelengths. In a magnet one shift for all transitions is crude, and those within an ion's own shell, which colour many such crystals, are missing. The 4f electrons of Tm are held in the core, so every transition from or to them is missing, and the real crystal can absorb light below these onsets.", "The remaining notes are on the crystal's structure and ground state.", "The magnetic order is undecided, since the lowest states are too close to rank with confidence.", "The gap depends on the order: in r²SCAN and on the same k-points, another state, with opposed spins and no net moment, has a gap that is 0.06 eV wider.", "Without a U, the gap in r²SCAN of a compound with moments on an open d shell can be several times too narrow."]}, "run_times": {"this_property": ["Our DFT code, HSE06 single point with band energies (34 atoms, 30 k-points, bands at 7 k-points, spin-polarised): 13 min on 16 vCPUs (AMD EPYC).", "Our DFT code, r²SCAN single point with independent-particle optics, 2 runs (34 atoms, 120 k-points, spin-polarised): 74 s (1 k-point for the optics, 61 empty bands) and 14 min (97 empty bands, k·p interpolation between the k-points) on 16 vCPUs (AMD EPYC).", "Together these used 7.4 vCPU-hours."]}}